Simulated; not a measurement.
{"formula": "TiIrAl", "space_group": "P6_3/mmc", "property": "magnetic ground state among collinear orders", "method": {"name": "r²SCAN", "program": "dft", "known_error": "On metals with no moment on V to Ni or in an f shell in our tests, it told rightly whether a magnet has a net moment or is an antiferromagnet in 4 of 7, gave moments to 7 of 18 that have no magnetic order, and made weak magnets' moments several times too large. Its competing phases and elements may have used any of our builds. Put on one zero, their energies agreed within 0.13 meV per atom in nine of ten, but about one magnetic run in fifty ended in another state."}, "notes": ["The moments are spins alone, and a site's is that within a sphere whose radius is about 0.4 of its atom's shortest bond.", "The values with spin–orbit coupling rest on a further run, with no atom moved and the spins started along c. All the others leave it out.", "The polarisation is averaged over about 0.1 eV."], "caution": "Some of these results are doubtful; see the notes after them.", "values": {"magnetic_order": "ferromagnetic", "kind_of_order_is_decided_in_this_method": false, "net_moment_μB_per_formula_unit": 0.44, "magnetisation_T": 0.11, "site_moments_μB": {"Ti": 0.38}, "spin_polarisation_at_fermi_level_percent": 15, "with_spin_orbit": {"sizes_of_spin_moments_μB": {"Ti": 0.37}, "net_spin_moment_μB_per_formula_unit": 0.44}, "without_it_on_the_same_k_points": {"sizes_of_spin_moments_μB": {"Ti": 0.37}, "net_spin_moment_μB_per_formula_unit": 0.44}, "list_of_orders": [{"order": "parallel spins", "energy_meV_per_magnetic_atom": 0}, {"order": "spins opposed in none of the Ti–Ti pairs at 2.69 Å and 2/3 at 4.38 Å", "energy_meV_per_magnetic_atom": 2.5}, {"order": "spins opposed in half of the Ti–Ti pairs at 2.69 Å and 2/3 at 4.38 Å", "energy_meV_per_magnetic_atom": 5.2}, {"order": "spins opposed in half of the Ti–Ti pairs at 2.69 Å and none at 4.38 Å (0.3 μB on Ti)", "energy_meV_per_magnetic_atom": 9.7}]}, "structure": {"cell": {"a": 4.38, "c": 5.36}, "sites": [["Ti", "2a", 0, 0, 0], ["Ir", "2c", "1/3", "2/3", 0.25], ["Al", "2d", "1/3", "2/3", 0.75]], "relaxed_in": "r²SCAN", "starting_structure": "a calculated one from the Alexandria database"}, "ground_state": {"method": "r²SCAN", "program": "dft", "energy_above_hull_meV_per_atom": 106}, "notes_on_the_results": {"notes": ["By their coarse meshes of k-points, the list's energies can be several meV off.", "Another structure of this formula, one from OQMD in space group P-62m, lies 89 meV per atom below the crystal.", "The magnetic order is undecided, since the lowest states are too close to rank with confidence. One of them has opposed spins and no net moment, and the values are for another. DFT often gives a metal weak moments that the real one lacks, so this one's may not be real.", "This is the lowest state found from seven collinear starts. The list's distances and energies, per Ti, are from rougher runs with fewer k-points, on the structure relaxed from parallel spins. With the two compared states relaxed and with the full k-points, the best other state (spins opposed in half of the pairs at 2.69 Å and 2/3 at 4.38 Å) lies within 0.1 meV per Ti of it. The list leaves out the state without moments, which lies at +17.4."]}}